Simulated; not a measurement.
{"formula": "HfCuAu4", "space_group": "C2/m", "property": "relaxed structure and formation energy", "method": {"name": "r²SCAN", "program": "our DFT code", "known_error": "On alloys and other crystals with few anions or none in our tests, it missed measured formation enthalpies by 0.05 eV per atom and volumes by 1.5% on average. Its competing phases and elements may have used any of our builds. Put on one zero, their energies agreed within 0.13 meV per atom in nine of ten, but about one magnetic run in fifty ended in another state."}, "notes": ["A learned potential took the relaxation's first steps, and DFT finished it. No distortion of lower symmetry was looked for, except any that an order of spins or orbitals brings, so the crystal may be unstable against one.", "The values with spin–orbit coupling rest on a further run, with no atom moved. All the others leave it out. In our tests on six compounds, our DFT code and VASP differed by 0.01 eV per atom on average in the coupling's effect on the formation energy.", "The hull is built from a list of measured and predicted phases of these elements, in the same method. Most of those were relaxed by a learned potential and then loosely by DFT, which in a few left the potential's cell as it was.", "In our tests the cohesive energies of 22 transition metals missed by 0.4 eV per atom on average, and a compound carries its elements' errors in proportion.", "The states at the Fermi level are averaged over about 0.1 eV.", "A label such as Au1 counts that element's sites, in the structure's order.", "The formation energy is relative to hcp Hf, fcc Cu and fcc Au.", "Our list of phases has no other structure of this formula, so none was compared."], "structure": {"cell": {"a": 4.895, "b": 8.644, "c": 4.917, "beta": 98.41}, "sites": [["Hf", "2a", 0, 0, 0], ["Cu", "2d", 0, 0.5, 0.5], ["Au", "4g", 0, 0.3371, 0], ["Au", "4h", 0, 0.1635, 0.5]], "relaxed_in": "r²SCAN", "before_relaxation": {"source": "a calculated one from the Alexandria database", "space_group": "C2/m", "cell": {"a": 4.936, "b": 8.76, "c": 4.959, "beta": 99.27}, "sites": [["Hf", "2a", 0, 0, 0], ["Cu", "2d", 0, 0.5, 0.5], ["Au", "4g", 0, 0.3373, 0], ["Au", "4h", 0, 0.1628, 0.5]]}}, "values": {"formation_energy_eV_per_atom": -0.299, "energy_above_hull_meV_per_atom": 63, "cohesive_energy_eV_per_atom": 4.29, "band_gap_eV": 0.0, "states_at_fermi_level_per_eV_per_atom": 0.46, "unenhanced_sommerfeld_coefficient_mJ_per_K2_per_mol_of_atoms": 1.09, "density_g_per_cm3": 16.62, "volume_Å3_per_atom": 17.15, "magnetic_order": "none", "formation_energy_with_spin_orbit_eV_per_atom": -0.319, "band_gap_with_spin_orbit_eV": 0.0, "states_at_fermi_level_with_spin_orbit_per_eV_per_atom": 0.46, "dimensions_of_bonding": 3, "is_polar": false, "nearest_neighbours_Å": {"Au–Au": 2.82, "Hf–Au": 2.82, "Cu–Au": 2.83}, "neighbours": {"Hf": "10 Au (4 at 2.82, 4 at 2.84 and 2 at 2.91 Å) and 2 Cu at 3.21 Å [cuboctahedron]", "Cu": "10 Au (8 at 2.83 and 2 at 2.91 Å) and 2 Hf at 3.21 Å [cuboctahedron]", "Au1": "7 Au at 2.82 to 3.21 Å, 3 Hf (2 at 2.82 and 1 at 2.91 Å) and 2 Cu at 2.83 Å [cuboctahedron]", "Au2": "3 Cu (2 at 2.83 and 1 at 2.91 Å), 7 Au at 2.83 to 3.21 Å and 2 Hf at 2.84 Å [cuboctahedron]"}, "lowest_mixture_of_other_formulas": [{"formula": "HfAu4", "space_group": "Pnma", "share_of_atoms": 0.556, "formation_energy_eV_per_atom": -0.433, "structure_is_by_analogy": true}, {"formula": "Cu3Au", "space_group": "Pm-3m", "share_of_atoms": 0.222, "formation_energy_eV_per_atom": -0.041, "structure_is_from": "the Materials Project"}, {"formula": "HfAu3", "space_group": "Pmmn", "share_of_atoms": 0.222, "formation_energy_eV_per_atom": -0.505, "structure_is_from": "the Materials Project"}], "energy_above_that_mixture_meV_per_atom": 63}, "notes_on_the_results": {"notes": ["No lower state came from starting with parallel or opposed spins."]}, "run_times": {"relaxation_and_ground_state": ["The learned potential PET-MAD, first guess at the structure, which DFT may not use (6 atoms): 10 s on 4 vCPUs (AMD EPYC).", "Our DFT code, r²SCAN single point, 6 runs (6 atoms): from 12 s (288 k-points, light settings) to 28 s (864 k-points) on 4 vCPUs (AMD EPYC), summing to 1.9 min.", "Our DFT code, r²SCAN single point, 5 runs (12 atoms, 144 k-points, spin-polarised, light settings): 11 to 17 s each on 16 vCPUs (AMD EPYC), summing to 65 s.", "Our DFT code, r²SCAN relaxation, 2 runs (6 atoms): 16 s (448 k-points, 7 steps) and 22 s (864 k-points, 6 steps) on 16 vCPUs (AMD EPYC).", "Our DFT code, r²SCAN single point with band energies (6 atoms, 432 k-points, bands at 611 k-points): 16 s on 16 vCPUs (AMD EPYC).", "Our DFT code, r²SCAN single point with density of states (6 atoms, 192 k-points, 1,536-point k-mesh for the density of states): 16 s on 16 vCPUs (AMD EPYC).", "Our DFT code, r²SCAN+SOC single point with density of states (6 atoms, 192 k-points, 1,536-point k-mesh for the density of states): 32 s on 16 vCPUs (AMD EPYC).", "Together these used 53 vCPU-minutes."]}}